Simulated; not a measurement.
{"formula": "SmBiW2O9", "space_group": "Pnma", "property": "a calculation that gave no result", "of": "a U for most anions' p and metals' d shells, and the gap", "method": {"name": "ACBN0, starting from the crystal as relaxed in r²SCAN", "program": "Octopus 16.4", "in_general": "ACBN0 gives most anions' p shells and most metals' filled or filling d shells a U, from their Hartree–Fock energy, self-consistently in PBEsol without spin–orbit coupling. Its orbitals aren't orthogonalised, which can change gaps by 1 eV. A magnet starts from its ground state's order, and its orbitals' states aren't searched. On 67 crystals, four magnetic, our tests missed measured gaps by 0.5 eV on average, and by up to 2.4. Our own scripts read the gaps from them.", "caveats": ["Our PAW files hold the 4f electrons of Sm in the core, as those of a trivalent ion, so its 4f moments and levels are left out unless a method treats that shell by name."]}, "notes": ["Its times may leave out other runs that it had begun."], "structure": {"cell": {"a": 32.444, "b": 5.67, "c": 4.005}, "sites": [["Sm", "4c", 0.167, 0.25, 0.2313], ["Bi", "4c", 0.0273, 0.25, 0.8032], ["W", "4c", 0.2938, 0.25, 0.2962], ["W", "4c", 0.422, 0.25, 0.7955], ["O", "4c", 0.24, 0.25, 0.2226], ["O", "4c", 0.2978, 0.25, 0.7402], ["O", "4c", 0.4277, 0.25, 0.2397], ["O", "8d", 0.0284, 0.5228, 0.2332], ["O", "8d", 0.1114, 0.5041, 0.2325], ["O", "8d", 0.1789, 0.0237, 0.7271]], "relaxed_in": "r²SCAN", "starting_structure": "a measured one from the Crystallography Open Database"}, "notes_on_the_results": {"notes": ["The calculation was stopped at our limit on time or memory, which doesn't show that ACBN0 fails here."]}, "run_times": {"this_calculation": ["Octopus, PBEsol ACBN0 self-consistent DFT+U ground state, unfinished (52 atoms, 32 k-points, 24×34×192 real-space grid): 44 min on 60 vCPUs (Intel Xeon)."]}}